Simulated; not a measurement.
{"formula": "Ta2AlC", "space_group": "P6_3/mmc", "property": "the elastic constants, and the bulk, shear and Young's moduli", "method": {"name": "small strains, starting from the crystal as relaxed in LDA", "program": "our DFT code", "run_in": "LDA", "as_run": ["Our DFT code strained the relaxed crystal, in LDA."], "in_general": "The cell is strained slightly along each independent direction, its atoms are relaxed, and the elastic constants are read from the stresses, in the ground state's own method and magnetic order. The moduli are Hill's means for a dense polycrystal at 0 K. They say how a perfect crystal gives at first, and nothing of when it yields or breaks. Our DFT code, VASP or ABINIT gives the forces and stresses, and our own scripts fit the constants to them. Outside our DFT code they also relax the atoms, and they correct VASP's stress for its cutoff."}, "notes": ["Our DFT code strained the relaxed crystal, in LDA."], "values": {"bulk_modulus_in_GPa": 213, "shear_modulus_in_GPa": 134, "Young's_modulus_in_GPa": 333}, "structure": {"cell": {"a": 3.049, "c": 13.748}, "sites": [["Ta", "4f", "1/3", "2/3", 0.5901], ["Al", "2c", "1/3", "2/3", 0.25], ["C", "2a", 0, 0, 0]], "relaxed_in": "LDA", "starting_structure": "a calculated one from the Materials Project"}, "notes_on_the_results": {"notes": ["Elastic constants in GPa (atoms relaxed under strains of about 2%, x along a and y in the plane of a and b): C₁₁ = 372, C₁₂ = 126, C₁₃ = 143, C₃₃ = 353, C₄₄ = 166.", "A polycrystal, by Hill's mean: bulk modulus 213 GPa, shear modulus 134 GPa, Young's modulus 333 GPa, Poisson's ratio 0.24."]}, "run_times": {"this_calculation": ["Our DFT code, LDA relaxation in a fixed cell for the elastic constants, 4 runs (8 atoms, 2,420 k-points): from 5 s (3 steps) to 41 s (4 steps) on 16 vCPUs, summing to 86 s."]}}